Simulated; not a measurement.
{"formula": "Ag2Ti4O9", "space_group": "C2/m", "property": "band gap", "method": {"name": "HSE06, without phonons or spin–orbit coupling, but for the values that name the coupling", "program": "dft", "known_error": "In our tests on 25 oxides of early transition metals to which it gave 2 to 4 eV, HSE06 missed the measured gap, mostly an edge of absorption, by 0.4 eV on average, and was usually too wide."}, "notes": ["Coordinates of k are in the reciprocal axes of the conventional cell."], "structure": {"cell": {"a": 17.57, "b": 3.721, "c": 12.132, "beta": 110.14}, "sites": [["Ag", "4i", 0.0187, 0, 0.3801], ["Ag", "4i", 0.0597, 0, 0.1585], ["Ti", "4i", 0.2564, 0, 0.8363], ["Ti", "4i", 0.3017, 0, 0.6086], ["Ti", "4i", 0.3454, 0, 0.3821], ["Ti", "4i", 0.3853, 0, 0.1445], ["O", "4i", 0.1439, 0, 0.8436], ["O", "4i", 0.1873, 0, 0.6332], ["O", "4i", 0.229, 0, 0.4209], ["O", "4i", 0.2709, 0, 0.2057], ["O", "4i", 0.3188, 0, 0.9817], ["O", "4i", 0.3437, 0, 0.7665], ["O", "4i", 0.3881, 0, 0.5509], ["O", "4i", 0.4306, 0, 0.3354], ["O", "4i", 0.4813, 0, 0.1366]], "relaxed_in": "r²SCAN", "starting_structure": "a calculated one from the Materials Cloud three-dimensional crystals database, as copied in the data set Massive Atomic Diversity"}, "values": {"band_gap_eV": 3.17, "gap_type": "indirect, but nearly direct", "valence_top_at": "zone-boundary point k = (0, 0, 0.5)", "conduction_bottom_at": "zone-boundary point k = (1, 0, 0)", "least_direct_gap_eV": 3.19, "least_direct_gap_at": "Γ", "band_gap_with_spin_orbit_eV": 3.15}, "ground_state": {"method": "r²SCAN", "program": "dft", "energy_above_hull_meV_per_atom": 20, "band_gap_eV": 1.96, "magnetic_order": "none"}, "notes_on_the_results": {"notes": ["The gap with spin–orbit coupling is HSE06's, less the 0.02 eV that the coupling takes from the gap in r²SCAN on this structure."]}, "run_times": {"this_property": ["HSE06 single point with band energies (30 atoms, 36 k-points, bands at 2 k-points): 4.5 min on 16 vCPUs (AMD EPYC).", "r²SCAN+SOC single point with band energies (30 atoms, 36 k-points, with a search for the band edges): 17 min on 16 vCPUs (AMD EPYC).", "Together these used 5.6 vCPU-hours.", "Of these, the runs added for a study of the band edges with spin–orbit coupling used 4.5 vCPU-hours."]}}